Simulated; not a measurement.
{"formula": "BaMg3Al2", "space_group": "C2/m", "property": "orbital make-up of the electronic states", "method": {"name": "r²SCAN, with Löwdin's projections of the states", "program": "our DFT code", "known_error": "In our tests on 61 crystals, our DFT code and VASP agreed within 0.05 eV on a centre and 1 point on a share nine times in ten, but another choice of orbitals often changes a share by 10 to 60% of itself, and typically moves a centre by 0.1 eV, or by 0.3 for an early metal's d and 0.7 for a metal's p."}, "notes": ["Our DFT code projects the states on free atoms' orbitals, made orthogonal by Löwdin's method, and our own script averages over energy, so counts and shares are approximate.", "A shell's centre is the mean energy of the middle 80% of its filled states, over all its element's atoms, and its marks are the means around their 10% and 90% points. Its count includes its share of the bonds, so a formally empty shell has one too.", "Energies are from the Fermi level, and states are counted down to −17 eV. A shell may have gaps between its marks, so its centre is a mean and needn't be a level. Weight in a distant band can pull a mark far out, and the centre too.", "Densities of states are of both spins, and are converged to about 5%, except beside narrow peaks and in dips. Those at the Fermi level are averaged over about 0.1 eV, so beside a steep edge they take in its tail.", "The rest of the states lies in shells that aren't named, such as most elements' outer s, or in no orbital, as between the atoms. Most metals' empty p shells aren't projected on, so their neighbours' counts and shares take in part of that weight.", "The empty d shell of Ba is projected on for the shares, and not for the counts.", "The d shell of Ba is wide enough to take in part of the neighbours' states, so its weight at the Fermi level can be too high.", "These states are calculated without spin–orbit coupling, which would split Ba 5p."], "values": {"filled_shells": {"Ba 5p": {"electrons_per_atom": 6.0, "centre_eV": -13.66, "lower_mark_eV": -13.8, "upper_mark_eV": -13.6}, "Al 3p": {"electrons_per_atom": 3.4, "centre_eV": -1.57, "lower_mark_eV": -4.1, "upper_mark_eV": -0.3}}, "states_at_the_fermi_level_per_eV_per_atom": 0.47, "mean_states_per_eV_per_atom_in_ranges_from_the_fermi_level": {"−1.5 to 0 eV": 0.58, "−0.3 to 0 eV": 0.57, "0 to 0.3 eV": 0.37, "0 to 1.5 eV": 0.37}, "shares_at_the_fermi_level_percent": {"Al 3p": 61, "Ba 5d": 21, "the rest": 18}, "states_at_the_fermi_level_per_eV_per_atom_of_its_element": {"Ba 5d": 0.59, "Al 3p": 0.85}}, "structure": {"cell": {"a": 17.241, "b": 4.706, "c": 8.783, "beta": 114.16}, "sites": [["Ba", "4i", 0.154, 0, 0.0758], ["Mg", "4i", 0.0342, 0, 0.3584], ["Mg", "4i", 0.3199, 0, 0.5548], ["Mg", "4i", 0.4088, 0, 0.3248], ["Al", "4i", 0.1833, 0, 0.6694], ["Al", "4i", 0.4809, 0, 0.8418]], "relaxed_in": "r²SCAN", "starting_structure": "a calculated one from the Alexandria database"}, "ground_state": {"method": "r²SCAN", "program": "our DFT code", "energy_above_hull_meV_per_atom": 35, "magnetic_order": "none"}, "notes_on_the_results": {"notes": ["Within 1.5 eV of the Fermi level the density of states, per eV and atom and averaged over about 0.1 eV, is highest (0.70) at −0.75 eV. It stays above half of that from −1.68 to +0.18 eV, which reaches beyond those 1.5 eV. Within 1.5 eV of the Fermi level it is lowest (0.27) at +0.80 eV."]}, "run_times": {"this_property": ["Our DFT code, r²SCAN single point with density of states, 2 runs (12 atoms, 320 k-points, 1,800-point k-mesh for the density of states): 46 to 63 s each on 16 vCPUs (AMD EPYC).", "Of these, the runs added for the analysis of the shells (methods run: r²SCAN) used 12 vCPU-minutes.", "Of these, the runs added for the analysis of the Fermi level (methods run: r²SCAN) used 17 vCPU-minutes.", "A calculation may also rest on runs that weren't added for it."]}}